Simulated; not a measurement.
{"reaction": "AsCl3 → AsCl2 + Cl", "what": "Loss of Cl from arsenic trichloride as a radical, in the gas", "about": "Each species is calculated as one uncharged molecule in vacuum, in its lowest form found, whatever its form in a real solid, liquid or vapour. Molecules are chosen to fill series, and some have never been made.", "series": ["Loss of Cl from MCl3 as a radical, in the gas", "Loss of X from AsCl2X as a radical, in the gas", "Loss of X from AsX3 as a radical, in the gas", "Loss of Cl from AsClZ2 as a radical, in the gas", "Loss of Cl from AsClₙ as a radical, in the gas"], "method": {"program": "The DFT code, in Gaussian basis sets, with all electrons and scalar relativity (X2C).", "structures": "Shapes, conformers and spins were searched with the learned potential OrbMol-v2. The lowest few of each spin were then relaxed in PBE0-D3(BJ), which also gave the harmonic vibrations. That used x2c-TZVPPall on C and H, and the energies' basis on other atoms.", "energies": "Single points on those structures, each with a search for lower electronic states, in x2c-TZVPPall (quadruple zeta from K on) with added diffuse functions, and with no counterpoise correction. Open shells are unrestricted, and so is a singlet where that lowers it. Each species has the spin that is lowest in ωB97M-V, which is the main method. ωB97M(2) is a double hybrid.", "CCSD(T)": "On restricted Hartree–Fock orbitals, in x2c-TZVPPall, plus MP2's change on going to x2c-QZVPPall with added diffuse functions. Hf to Hg instead have cc-pwCVTZ-PP and cc-pwCVQZ-PP, with core potentials. The valence is correlated, with any shells just under it, and the rest is frozen. It isn't extrapolated to a complete basis.", "thermal_terms": "An ideal gas at 1 bar, of rigid rotors with PBE0-D3(BJ)'s unscaled harmonic vibrations. The entropy of modes under about 100 cm⁻¹ is damped by Grimme's formula. Only one conformer counts, so entropies and free energies of floppy molecules are rough. All the methods share these terms, and the spin–orbit shift.", "charges_and_bond_orders": "Intrinsic charges and spin populations come from the DFT code's own form of intrinsic atomic orbitals, and bond orders are Wiberg–Mayer indices in similar orbitals.", "spin_orbit_coupling": "Only degenerate radicals' first-order lowering is counted, from their PBE0 orbitals, or for a free atom from the DFT code's built-in PBE atom."}, "check_against_measurements": "On 36 measured main-group bond enthalpies (nearly all to H, halogens or alkyls, and none of them to Ga or In), ωB97M-V is off by a mean of 10 kJ/mol (3.1%), and passes the marks that were set beforehand. Its changes between like molecules are 18% off, and 40 of the 40 clear ones have the right sign. The other methods' mean errors are PBE0-D3(BJ) 4.7% on 39, r²SCAN-D4 5.4% on 39, ωB97M(2) 3.3%, CCSD(T) 3.3% on 38. Cases that the two ωB97M functionals were probably fitted to don't count for those.", "check_of_the_search": "Of 139 random reactions that were searched again, with 2.5 times the effort and other random starts, 0 of 263 species and 2 of 32 saddles came out over 4 kJ/mol lower. The largest fall in a barrier was 41 kJ/mol (13%). The reaction enthalpies moved by a mean of 0.1 kJ/mol (0.04%). That leaves out 1 whose repeat hadn't ended.", "products_less_reactants": {"enthalpy_at_298_K_kJ_per_mol": {"ωB97M-V": 305.9, "PBE0-D3(BJ)": 308.0, "r²SCAN-D4": 309.4, "ωB97M(2)": 307.1, "CCSD(T)": 297.3}, "agreement": "The 5 values agree on its sign. They span 12 kJ/mol, or 4% of ωB97M-V's.", "its_parts_kJ_per_mol": {"ωB97M-V electronic energy": 311.7, "spin–orbit shift": -3.7, "PBE0-D3(BJ) zero-point energy": -4.2, "heating to 298 K": 2.1}, "PBE0-D3(BJ)_entropy_at_298_K_J_per_mol_K": 139, "ωB97M-V_Gibbs_energy_at_1_bar_kJ_per_mol": {"298 K": 265, "500 K": 236, "700 K": 208}, "D3(BJ)_dispersion's_part_of_PBE0's_value_kJ_per_mol": 6.6}, "the_broken_bond_in_PBE0-D3(BJ)": {"ligand": "Cl", "distances_Å": {"As–Cl": 2.168}, "bond_order": 0.92, "relaxed_force_constant_N_per_m": 226, "ligand's_intrinsic_charge_e": -0.27, "ligand's_Bader_charge_e": -0.46, "electronic_energy_to_part_the_unrelaxed_fragments_kJ_per_mol": 314, "their_relaxation_afterwards_kJ_per_mol": {"the rest": 0, "the ligand": 0}}, "ceilings_on_the_rate": {"method": "A rough ceiling, as no path was searched: the equilibrium constant, times the rate at which the two products would rejoin if every collision of hard spheres 5 Å across did so, and at most kT/h. A barrier to rejoining, a change of spin or the need to line up makes the real rate lower, perhaps by powers of ten. It's the forward rate alone, in the high-pressure limit, so a small molecule at a reactor's pressure can be far slower, and a surface far faster. The rates aren't checked against measurements, and an error of 10 kJ/mol changes one 8-fold at 300 °C. The methods share their entropies, whose error can be tenfold too, and isn't in the spread.", "200 °C": {"log10_of_the_rate_per_s": {"ωB97M-V": -16.7, "PBE0-D3(BJ)": -16.9, "r²SCAN-D4": -17.0, "ωB97M(2)": -16.8, "CCSD(T)": -15.7}, "spread_across_methods_in_powers_of_ten": 1.3, "in_ωB97M-V": {"set_by": "the products' parting", "ΔH_kJ_per_mol": 306, "log10_of_the_prefactor_of_exp(−ΔH/RT)_per_s": 17.1}}, "300 °C": {"log10_of_the_rate_per_s": {"ωB97M-V": -10.8, "PBE0-D3(BJ)": -11.0, "r²SCAN-D4": -11.1, "ωB97M(2)": -10.9, "CCSD(T)": -10.0}, "spread_across_methods_in_powers_of_ten": 1.1, "in_ωB97M-V": {"set_by": "the products' parting", "ΔH_kJ_per_mol": 306, "log10_of_the_prefactor_of_exp(−ΔH/RT)_per_s": 17.1}}, "400 °C": {"log10_of_the_rate_per_s": {"ωB97M-V": -6.7, "PBE0-D3(BJ)": -6.8, "r²SCAN-D4": -6.9, "ωB97M(2)": -6.8, "CCSD(T)": -6.0}, "spread_across_methods_in_powers_of_ten": 0.9, "in_ωB97M-V": {"set_by": "the products' parting", "ΔH_kJ_per_mol": 306, "log10_of_the_prefactor_of_exp(−ΔH/RT)_per_s": 17.0}}}, "species": [{"species": "AsCl3", "name": "arsenic trichloride", "formula": "AsCl3", "spin": "singlet", "starts_relaxed": {"by the learned potential": 16, "by DFT, until clearly higher": 3}, "in_PBE0-D3(BJ)": {"bonds_to_the_centre": [{"ligand": "Cl", "count": 3, "distances_Å": {"As–Cl": 2.168}, "bond_order": 0.92, "relaxed_force_constant_N_per_m": 226, "ligand's_intrinsic_charge_e": -0.27}], "angles_degrees": {"Cl–As–Cl": [99]}, "centre's_charge_e": {"intrinsic": 0.81, "Bader": 1.39}, "dipole_moment_D": 1.55, "highest_filled_level_eV": -8.65, "orbital_gap_eV": 6.75, "zero_point_energy_kJ_per_mol": 10.1, "entropy_at_298_K_J_per_mol_K": 327, "strongest_harmonic_infrared_bands_[cm⁻¹,km/mol]": [[149, 1], [191, 2], [393, 188], [421, 18]], "atoms_Å": "As 0.000 0.000 0.000; Cl -1.439 -0.730 -1.449; Cl 1.756 0.102 -1.268; Cl -0.548 2.098 0.014"}}, {"species": "AsCl2", "name": "arsenic dichloride", "formula": "AsCl2", "spin": "doublet", "⟨S²⟩_in_ωB97M-V": 0.753, "starts_relaxed": {"by the learned potential": 8, "by DFT, until clearly higher": 3}, "in_PBE0-D3(BJ)": {"bonds_to_the_centre": [{"ligand": "Cl", "count": 2, "distances_Å": {"As–Cl": 2.158}, "bond_order": 1.02, "relaxed_force_constant_N_per_m": 240, "ligand's_intrinsic_charge_e": -0.25}], "angles_degrees": {"Cl–As–Cl": [101]}, "centre's_charge_e": {"intrinsic": 0.51, "Bader": 0.94}, "centre's_intrinsic_spin_population": 0.87, "dipole_moment_D": 1.55, "highest_filled_level_eV": -6.62, "orbital_gap_eV": 3.27, "zero_point_energy_kJ_per_mol": 5.9, "entropy_at_298_K_J_per_mol_K": 300, "strongest_harmonic_infrared_bands_[cm⁻¹,km/mol]": [[161, 1], [402, 94], [425, 27]], "atoms_Å": "As 0.000 0.000 0.000; Cl -0.636 -0.340 2.035; Cl 1.791 -1.202 -0.069"}}, {"species": "Cl", "name": "chlorine atom", "formula": "Cl", "smiles": "[Cl]", "spin": "doublet", "⟨S²⟩_in_ωB97M-V": 0.752}], "run_times": ["search over shapes, conformers and spins, with the learned potential OrbMol-v2, 2 runs (3 to 4 atoms): 11 to 17 s each on 4 vCPUs (AMD EPYC).", "PBE0-D3(BJ) relaxations and vibrations, in the DFT code, 3 runs (1 to 4 atoms): 5 to 106 s each on 4 vCPUs (AMD EPYC, Intel Xeon).", "single points in four functionals, with PBE0's charges and bond orders, in the DFT code, 3 runs (1 to 4 atoms): 7 to 32 s each on 4 vCPUs (AMD EPYC, Intel Xeon).", "CCSD(T) in a triple-zeta basis, and MP2 in a quadruple-zeta one, in the DFT code (4 atoms): 9 s on 8 vCPUs (AMD EPYC).", "CCSD(T) in a triple-zeta basis, and MP2 in a quadruple-zeta one, in the DFT code, 2 runs (1 to 3 atoms): 4 to 23 s each on 4 vCPUs (AMD EPYC).", "PBE0-D3(BJ) single points of the two unrelaxed fragments, in the DFT code (3 atoms): 5 s on 4 vCPUs (AMD EPYC)."]}